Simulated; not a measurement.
{"formula": "Co2NiPt6", "space_group": "Fmmm", "property": "relaxed structure and formation energy", "method": {"name": "r²SCAN", "program": "our DFT code", "known_error": "On magnetic metals in our tests, it missed measured formation enthalpies by 0.08 eV per atom and volumes by 2% on average. Its competing phases and elements may have used any of our builds. Put on one zero, their energies agreed within 0.13 meV per atom in nine of ten, but about one magnetic run in fifty ended in another state."}, "notes": ["A learned potential took the relaxation's first steps, and DFT finished it. No distortion of lower symmetry was looked for, except any that an order of spins or orbitals brings, so the crystal may be unstable against one.", "The values with spin–orbit coupling rest on a further run, with no atom moved and the spins started along c. All the others leave it out. In our tests on six compounds, our DFT code and VASP differed by 0.01 eV per atom on average in the coupling's effect on the formation energy.", "The hull is built from a list of measured and predicted phases of these elements, in the same method. Most of those were relaxed by a learned potential and then loosely by DFT, which in a few left the potential's cell as it was.", "In our tests the cohesive energies of 22 transition metals missed by 0.4 eV per atom on average, and a compound carries its elements' errors in proportion.", "The states at the Fermi level are averaged over about 0.1 eV.", "A label such as Pt1 counts that element's sites, in the structure's order.", "The formation energy is relative to ferromagnetic fcc Co (lower in r²SCAN than its usual form), ferromagnetic fcc Ni and fcc Pt.", "Our list of phases has no other structure of this formula, so none was compared.", "r²SCAN puts the magnetic metals Cr, Fe and Co too low in energy beside many of their compounds, so one that has been made can seem unstable, most of all where that element is among its competing phases. In our tests, the formation energies of CoSb, Co₂P, Zr₂Co, HfCo₂, FeGe, FeSi and Cr₃Si lay about 0.1 to 0.2 eV per atom above measured ones, but those of Pt's alloys with Cr or Fe (CrPt₃, FePt, FePt₃ and Fe₃Pt) lay about as far below.", "r²SCAN can give a metal moments that are too large, or that the real one lacks, and can choose the wrong order."], "values": {"formation_energy_eV_per_atom": -0.144, "energy_above_hull_meV_per_atom": 0, "cohesive_energy_eV_per_atom": 5.5, "band_gap_eV": 0.0, "states_at_fermi_level_per_eV_per_atom": 0.68, "unenhanced_sommerfeld_coefficient_mJ_per_K2_per_mol_of_atoms": 1.59, "density_g_per_cm3": 17.81, "volume_Å3_per_atom": 13.96, "magnetic_order": "ferromagnetic", "kind_of_order_is_decided_in_this_method": true, "net_moment_μB_per_formula_unit": 7.32, "formation_energy_with_spin_orbit_eV_per_atom": -0.126, "band_gap_with_spin_orbit_eV": 0.0, "states_at_fermi_level_with_spin_orbit_per_eV_per_atom": 0.71, "dimensions_of_bonding": 3, "is_polar": false, "nearest_neighbours_Å": {"Co–Pt": 2.59, "Ni–Pt": 2.61}, "neighbours": {"Co": "8 Pt (2 at 2.59, 4 at 2.62 and 2 at 2.65 Å), 2 Co at 2.66 Å and 2 Ni at 2.75 Å [cuboctahedron]", "Ni": "8 Pt (4 at 2.61 and 4 at 2.62 Å) and 4 Co at 2.75 Å [cuboctahedron]", "Pt1": "2 Ni at 2.61 Å, 2 Co at 2.65 Å and 8 Pt (4 at 2.72, 2 at 2.85 and 2 at 2.86 Å) [cuboctahedron]", "Pt2": "3 Co (1 at 2.59 and 2 at 2.62 Å), 1 Ni at 2.62 Å and 8 Pt (2 at 2.72, 2 at 2.73 and 4 at 2.85 Å) [cuboctahedron]"}, "shortest_distances_of_other_pairs_Å": {"Ni–Ni": 3.84}, "lowest_mixture_of_other_formulas": [{"formula": "CoPt2", "space_group": "I4/mmm", "share_of_atoms": 0.5, "formation_energy_eV_per_atom": -0.152, "structure_is_from": "Alexandria"}, {"formula": "CoNi2Pt6", "space_group": "Fmmm", "share_of_atoms": 0.5, "formation_energy_eV_per_atom": -0.136, "structure_is_by_analogy": true}], "energy_above_that_mixture_meV_per_atom": 0}, "structure": {"cell": {"a": 3.845, "b": 11.311, "c": 11.554}, "sites": [["Co", "8i", 0, 0, 0.3293], ["Ni", "4a", 0, 0, 0], ["Pt", "8h", 0, 0.3435, 0], ["Pt", "16m", 0, 0.1572, 0.1664]], "relaxed_in": "r²SCAN", "before_relaxation": {"source": "a calculated one from the Alexandria database", "space_group": "Fmmm", "cell": {"a": 3.87, "b": 11.394, "c": 11.661}, "sites": [["Co", "8i", 0, 0, 0.3287], ["Ni", "4a", 0, 0, 0], ["Pt", "8h", 0, 0.3435, 0], ["Pt", "16m", 0, 0.1574, 0.1664]]}}, "notes_on_the_results": {"notes": ["The relaxed crystal is itself among the listed phases, one from Alexandria."]}, "run_times": {"relaxation_and_ground_state": ["The learned potential PET-OMat, first guess at the structure, which DFT may not use (9 atoms): 8 s on 4 vCPUs (AMD EPYC).", "Our DFT code, r²SCAN single point, 8 runs (9 atoms): from 13 s (324 k-points, light settings) to 39 s (324 k-points, spin-polarised, light settings) on 4 vCPUs (AMD EPYC), summing to 2.9 min.", "Our DFT code, r²SCAN single point, 14 runs (spin-polarised): from 11 s (18 atoms, 160 k-points, light settings) to 99 s (36 atoms, 324 k-points) on 16 vCPUs (AMD EPYC), summing to 7.4 min.", "Our DFT code, r²SCAN relaxation, 4 runs (spin-polarised): from 22 s (9 atoms, 375 k-points, 5 steps) to 99 s (18 atoms, 180 k-points, 6 steps) on 16 vCPUs (AMD EPYC), summing to 3.1 min.", "Our DFT code, r²SCAN single point with band energies (9 atoms, 1,296 k-points, bands at 259 k-points, spin-polarised): 44 s on 16 vCPUs (AMD EPYC).", "Our DFT code, r²SCAN single point with density of states (9 atoms, 192 k-points, 1,536-point k-mesh for the density of states, spin-polarised): 11 s on 16 vCPUs (AMD EPYC).", "Our DFT code, r²SCAN+SOC single point with density of states (9 atoms, 192 k-points, 1,536-point k-mesh for the density of states): 61 s on 16 vCPUs (AMD EPYC).", "Together these used 3.5 vCPU-hours."]}}